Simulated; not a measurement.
{"formula": "Pr3ReO7", "space_group": "Cmcm", "property": "relaxed structure and formation energy", "method": {"name": "r²SCAN", "program": "our DFT code", "known_error": "On compounds of trivalent lanthanides with 4f in the core in our tests, it missed measured volumes by 1.5% and five formation enthalpies by 0.1 eV per atom on average. Its competing phases and elements may have used any of our builds. Put on one zero, their energies agreed within 0.13 meV per atom in nine of ten, but about one magnetic run in fifty ended in another state."}, "notes": ["A learned potential took the relaxation's first steps, and DFT finished it. No distortion of lower symmetry was looked for, except any that an order of spins or orbitals brings, so the crystal may be unstable against one.", "The values with spin–orbit coupling rest on a further run, with no atom moved and the spins started along c. All the others leave it out. In our tests on six compounds, our DFT code and VASP differed by 0.01 eV per atom on average in the coupling's effect on the formation energy.", "The hull is built from a list of measured and predicted phases of these elements, in the same method. Most of those were relaxed by a learned potential and then loosely by DFT, which in a few left the potential's cell as it was.", "A label such as Pr1 counts that element's sites, in the structure's order.", "The formation energy is relative to double hcp Pr, hcp Re and O₂ molecules.", "Our list of phases has no other structure of this formula, so none was compared.", "Pr is calculated as trivalent, with its 4f electrons held in the core, so their moment and levels are left out. Its PAW file is pslibrary's, regenerated with an added f projector that was set by agreement with VASP.", "Holding 4f in the core leaves false steps in formation energy from one lanthanide to the next. In our tests against measurement, and relative to La₂O₃, the sesquioxides in plain r²SCAN are bound too weakly by 0.4 eV for each Pr, 0.25 for Nd and 0.1 for Sm, and too strongly by up to 0.1 for Tb to Er and 0.2 for Tm. Gd's and Lu's, with 4f in the valence, are 0.15 and 0.2 too weak on that scale. The steps are smaller in alloys. The energy above the hull mostly cancels these steps. A frozen 4f shell overstates the lanthanides' contraction. In our r²SCAN tests against measured cells, insulators' volumes were typically 2% too large with Pr or Nd and 1 to 2% too small with Dy to Tm, against 0.5% too large with Y, La or Lu. Pr's filled 4f level can really lie above the anions' bands, and narrow the gap greatly. Pr₂O₃'s measured optical gap is 3.9 eV (quoted by Boust et al., arXiv:2110.00400), while in our test HSE06 gave 5.3 with Pr's 4f shell frozen.", "Its values with spin–orbit coupling are our DFT code's without it, plus the changes that VASP finds in r²SCAN, since our DFT code can't add it with our PAW files that hold 4f electrons in the core.", "The magnetic orders were compared without spin–orbit coupling, which is strong on Re, and can change which is lowest.", "r²SCAN can choose the wrong magnetic order, or give one to a crystal that really has none."], "caution": "Some of these results are doubtful; see the notes after them.", "values": {"formation_energy_eV_per_atom": -3.035, "energy_above_hull_meV_per_atom": 44, "band_gap_eV": 0.42, "gap_is_direct": false, "least_direct_gap_eV": 0.46, "density_g_per_cm3": 7.57, "volume_Å3_per_atom": 14.37, "magnetic_order_without_4f_moments": "antiferromagnetic", "kind_of_order_is_decided_in_this_method": true, "net_moment_without_4f_moments_μB_per_formula_unit": 0.0, "formation_energy_with_spin_orbit_eV_per_atom": -3.021, "band_gap_with_spin_orbit_eV": 0.35, "dimensions_of_bonding": 3, "is_polar": false, "nearest_neighbours_Å": {"Re–O": 1.96, "Pr–O": 2.31}, "neighbours": {"Pr1": "8 O (4 at 2.41 and 4 at 2.75 Å) [PrO₈ cube]", "Pr2": "7 O at 2.31 to 2.58 Å [distorted PrO₇ pentagonal bipyramid; 2 more O at 3.40 Å]", "Re": "6 O (4 at 1.96 and 2 at 2.00 Å) [ReO₆ octahedron]", "O1": "2 Re at 2.00 Å (147° apart) and 2 Pr at 2.58 Å", "O2": "4 Pr (1 at 2.31, 1 at 2.33 and 2 at 2.41 Å)", "O3": "1 Re at 1.96 Å and 3 Pr (1 at 2.46, 1 at 2.54 and 1 at 2.75 Å)"}, "shortest_distances_of_other_pairs_Å": {"Pr–Re": 3.41, "Pr–Pr": 3.79, "Re–Re": 3.84}, "lowest_mixture_of_other_formulas": [{"formula": "Pr2ReO5", "space_group": "P4/n", "share_of_atoms": 0.485, "formation_energy_eV_per_atom": -2.976, "structure_is_by_analogy": true}, {"formula": "Pr3ReO8", "space_group": "P2_1/c", "share_of_atoms": 0.364, "formation_energy_eV_per_atom": -3.021, "structure_is_from": "the Materials Project"}, {"formula": "Pr2O3", "space_group": "Ia-3", "share_of_atoms": 0.151, "formation_energy_eV_per_atom": -3.548, "structure_is_from": "the Materials Project"}], "energy_above_that_mixture_meV_per_atom": 44}, "measured": ["Measured at an unlisted temperature: a = 10.941 Å, b = 7.457 Å and c = 7.599 Å (Lam et al., Journal of Solid State Chemistry 171, 317, 2003; COD 1531665). The relaxed volume is 2.0% larger. In the measured cell, the relaxed fractional coordinates put every atom within 0.08 Å of its measured place.", "Measured: volume 14.09 Å³/atom (diffraction)."], "structure": {"cell": {"a": 11.023, "b": 7.46, "c": 7.688}, "sites": [["Pr", "4a", 0, 0, 0], ["Pr", "8g", 0.2202, 0.3084, 0.25], ["Re", "4b", 0, 0.5, 0], ["O", "4c", 0, 0.4243, 0.25], ["O", "8g", 0.1307, 0.0259, 0.25], ["O", "16h", 0.1244, 0.3168, 0.5384]], "relaxed_in": "r²SCAN", "before_relaxation": {"source": "a measured one from the Crystallography Open Database", "space_group": "Cmcm", "cell": {"a": 10.941, "b": 7.457, "c": 7.599}, "sites": [["Pr", "4a", 0, 0, 0], ["Pr", "8g", 0.227, 0.3047, 0.25], ["Re", "4b", 0, 0.5, 0], ["O", "4c", 0, 0.429, 0.25], ["O", "8g", 0.1324, 0.0281, 0.25], ["O", "16h", 0.1243, 0.3168, 0.5384]]}}, "notes_on_the_results": {"notes": ["Through its 8 O, Pr1 shares edges with 10 Pr and 2 Re. Through its 7 O, Pr2 shares edges with 6 Pr and 2 Re, and corners with 3 Pr and 2 Re. Through its 6 O, Re shares edges with 6 Pr, and corners with 4 Pr and 2 Re (Re–O–Re 147°).", "The relaxed crystal is itself among the listed phases, one from the Materials Project, and the Materials Project or the COD lists a sample in its space group.", "The band gap is indirect, from the zone-boundary point k = (0, 0, 0.5) to Γ. The least direct gap lies at the zone-boundary point k = (0, 0, 0.5). Here k is in the reciprocal axes of the conventional cell.", "In VASP's r²SCAN, the gap with spin–orbit coupling is 0.38 eV, against 0.46 eV without it.", "Without a U, the gap in r²SCAN of a compound with moments on an open d shell can be several times too narrow."]}, "run_times": {"relaxation_and_ground_state": ["The learned potential PET-OMat, first guess at the structure, which DFT may not use (22 atoms): 8 s on 4 vCPUs (AMD EPYC).", "Our DFT code, r²SCAN single point, 2 runs (22 atoms): 19 s (90 k-points, light settings) and 24 s (36 k-points, spin-polarised) on 4 vCPUs (AMD EPYC).", "Our DFT code, r²SCAN single point, 25 runs (spin-polarised): from 10 s (22 atoms, 90 k-points, light settings) to 1.7 min (88 atoms, 48 k-points, light settings) on 16 vCPUs (AMD EPYC), summing to 13 min.", "Our DFT code, r²SCAN relaxation, 5 runs (spin-polarised): from 20 s (22 atoms, 128 k-points, 5 steps) to 4.5 min (44 atoms, 72 k-points, 7 steps) on 16 vCPUs (AMD EPYC), summing to 8.4 min.", "Our DFT code, r²SCAN single point with band energies, 2 runs (22 atoms, 128 k-points, spin-polarised): 27 s (bands at 20 k-points) and 34 s (bands at 114 k-points) on 16 vCPUs (AMD EPYC)."]}}